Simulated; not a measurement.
{"material": "amorphous Hf₀.₅Nb₀.₅O₁.₃₇N₀.₅₉ on GaN", "family": "amorphous insulators on GaN and silicon carbide", "design": {"channel": "GaN", "host": "Nb", "guest": "Hf", "share": 0.5, "nitrogen": 0.3}, "what": "one periodic stack of amorphous Hf₀.₅Nb₀.₅O₁.₃₇N₀.₅₉ and GaN(0001), with two interfaces", "formula": "Ga120Hf18Nb18H18N144O54", "method": "Quenched from the melt with the learned potential PET-MAD, and partly relaxed in r²SCAN with the channel's inner planes held. The barriers use this stack's line-up, HSE06 edges for the channel, and dielectric-dependent PBE0 edges for the vibrating glass. The channel is two mirrored halves, whose backs are capped with hydrogen and face each other across a gap.", "check_against_measurements": {"summary": "Barriers for holes were compared with 18 photoemission values from three groups, mostly of simple oxides on GaN. A change of insulator within one group's values was 0.63 eV off, against 1.03 eV for predicting no change, but among the metal oxides alone it was hardly better than predicting no change. Barriers for electrons failed the same check (1.6 eV off, no better than no change), and oxynitrides, the interface's own dipole and the other properties are unchecked.", "properties": {"barrier for holes": {"bar": "missed, with an error in a change of 0.63 eV, where 0.5 was allowed and predicting no change gives 1.03", "least_change_taken_as_resolved": "0.65 eV"}}, "failed": {"barrier for electrons": "an error in a change of 1.63 eV, against a bar of 0.50 and 1.60 for predicting no change"}}, "known_limit": "Against 12 measured cases on GaN and SiC, ten of this method's conduction edges were within about 0.8 eV, as often high as low. MgO's was about 3 eV too low, and that of an oxide of Al and Ti 1.5 eV too high. So a change in the barrier for electrons between insulators was no better than predicting none.", "caveats": ["By our own rule, a cell is partly crystallised if its cations' strongest Bragg peak is over half a perfect crystal's. Glassy ones have 0.15 to 0.4 of it, and some lie between.", "The hybrid's gaps of these glasses can miss those of real films by about 2 eV either way. Silica's is 9.9 eV against a measured 8.9 (Afanas'ev and Stesmans, 2000), and MgO's barriers on GaN are 2.3 eV for holes and 0.1 for electrons, against a measured 1.2 and 2.8 (Supardan and colleagues, 2019)."], "against_photoemission": "This very pair wasn't compared. In the check's HfO₂ on GaN, the barrier for holes is 0.31 eV above the median of 2 series of measurements (whose values span 1.3 eV). Nitrogen moves the valence edge, and this design may miss by another amount.", "quench_ps": 13.8, "partly_crystallised": false, "strongest_bragg_peak_of_the_cations": 0.254, "barriers_ev": {"electrons": 0.297, "holes": 0.2}, "r2scan_gap_at_one_k_point_ev": 2.276, "largest_force_left_ev_angstrom": 0.075, "structure_from_learned_potential": {"lattice_angstrom": [[9.567, 5.524, 0.0], [-9.567, 5.524, 0.0], [0.0, 0.0, 44.464]], "sites_fractional": [["Ga", 0.0013, 0.5013, 0.6268], ["Ga", 0.1732, 0.8385, 0.6269], ["Ga", 0.0072, 0.0049, 0.6327], ["Ga", 0.17, 0.3382, 0.6288], ["Ga", 0.3292, 0.6667, 0.6317], ["Ga", 0.3366, 0.1741, 0.6333], ["Ga", 0.5014, 0.5065, 0.6333], ["Ga", 0.6627, 0.8353, 0.6336], ["Ga", 0.5, 0.0079, 0.6321], ["Ga", 0.6675, 0.339, 0.6298], ["Ga", 0.8415, 0.674, 0.6302], ["Ga", 0.8346, 0.1684, 0.6305], ["N", 0.1684, 0.667, 0.6149], ["N", 0.3388, 0.0119, 0.6159], ["N", 0.1696, 0.1707, 0.6164], ["N", 0.3373, 0.5055, 0.6165], ["N", 0.4972, 0.8371, 0.6182], ["N", 0.5017, 0.3404, 0.6173], ["N", 0.6708, 0.6723, 0.6187], ["N", 0.8339, 0.9985, 0.6188], ["N", 0.67, 0.1726, 0.617], ["N", 0.8341, 0.5044, 0.6157], ["N", 0.0033, 0.8393, 0.6157], ["N", 0.0001, 0.3321, 0.6154], ["Ga", 0.1678, 0.6667, 0.5715], ["Ga", 0.3352, 0.0031, 0.5724], ["Ga", 0.1673, 0.1664, 0.5728], ["Ga", 0.3345, 0.501, 0.5726], ["Ga", 0.4995, 0.8339, 0.5735], ["Ga", 0.4993, 0.334, 0.5732], ["Ga", 0.6668, 0.6673, 0.5736], ["Ga", 0.8335, 0.999, 0.5736], ["Ga", 0.667, 0.1673, 0.5728], ["Ga", 0.8328, 0.5005, 0.5719], ["Ga", 1.0, 0.8344, 0.5721], ["Ga", 0.9998, 0.3322, 0.5718], ["N", 0.0, 0.5, 0.5582], ["N", 0.1667, 0.8333, 0.5582], ["N", 0.0, 0.0, 0.5582], ["N", 0.1667, 0.3333, 0.5582], ["N", 0.3333, 0.6667, 0.5582], ["N", 0.3333, 0.1667, 0.5582], ["N", 0.5, 0.5, 0.5582], ["N", 0.6667, 0.8333, 0.5582], ["N", 0.5, 0.0, 0.5582], ["N", 0.6667, 0.3333, 0.5582], ["N", 0.8333, 0.6667, 0.5582], ["N", 0.8333, 0.1667, 0.5582], ["Ga", 0.0, 0.5, 0.5142], ["Ga", 0.1667, 0.8333, 0.5142], ["Ga", 0.0, 0.0, 0.5142], ["Ga", 0.1667, 0.3333, 0.5142], ["Ga", 0.3333, 0.6667, 0.5142], ["Ga", 0.3333, 0.1667, 0.5142], ["Ga", 0.5, 0.5, 0.5142], ["Ga", 0.6667, 0.8333, 0.5142], ["Ga", 0.5, 0.0, 0.5142], ["Ga", 0.6667, 0.3333, 0.5142], ["Ga", 0.8333, 0.6667, 0.5142], ["Ga", 0.8333, 0.1667, 0.5142], ["N", 0.1667, 0.6667, 0.4998], ["N", 0.3333, 1.0, 0.4998], ["N", 0.1667, 0.1667, 0.4998], ["N", 0.3333, 0.5, 0.4998], ["N", 0.5, 0.8333, 0.4998], ["N", 0.5, 0.3333, 0.4998], ["N", 0.6667, 0.6667, 0.4998], ["N", 0.8333, 1.0, 0.4998], ["N", 0.6667, 0.1667, 0.4998], ["N", 0.8333, 0.5, 0.4998], ["N", 0.0, 0.8333, 0.4998], ["N", 1.0, 0.3333, 0.4998], ["Ga", 0.1667, 0.6667, 0.4558], ["Ga", 0.3333, 1.0, 0.4558], ["Ga", 0.1667, 0.1667, 0.4558], ["Ga", 0.3333, 0.5, 0.4558], ["Ga", 0.5, 0.8333, 0.4558], ["Ga", 0.5, 0.3333, 0.4558], ["Ga", 0.6667, 0.6667, 0.4558], ["Ga", 0.8333, 1.0, 0.4558], ["Ga", 0.6667, 0.1667, 0.4558], ["Ga", 0.8333, 0.5, 0.4558], ["Ga", 0.0, 0.8333, 0.4558], ["Ga", 1.0, 0.3333, 0.4558], ["N", 0.0, 0.5, 0.4414], ["N", 0.1667, 0.8333, 0.4414], ["N", 0.0, 0.0, 0.4414], ["N", 0.1667, 0.3333, 0.4414], ["N", 0.3333, 0.6667, 0.4414], ["N", 0.3333, 0.1667, 0.4414], ["N", 0.5, 0.5, 0.4414], ["N", 0.6667, 0.8333, 0.4414], ["N", 0.5, 0.0, 0.4414], ["N", 0.6667, 0.3333, 0.4414], ["N", 0.8333, 0.6667, 0.4414], ["N", 0.8333, 0.1667, 0.4414], ["Ga", 0.0, 0.5, 0.3974], ["Ga", 0.1667, 0.8333, 0.3974], ["Ga", 0.0, 0.0, 0.3974], ["Ga", 0.1667, 0.3333, 0.3974], ["Ga", 0.3333, 0.6667, 0.3974], ["Ga", 0.3333, 0.1667, 0.3974], ["Ga", 0.5, 0.5, 0.3974], ["Ga", 0.6667, 0.8333, 0.3974], ["Ga", 0.5, 0.0, 0.3974], ["Ga", 0.6667, 0.3333, 0.3974], ["Ga", 0.8333, 0.6667, 0.3974], ["Ga", 0.8333, 0.1667, 0.3974], ["N", 0.1667, 0.6667, 0.383], ["N", 0.3333, 1.0, 0.383], ["N", 0.1667, 0.1667, 0.383], ["N", 0.3333, 0.5, 0.383], ["N", 0.5, 0.8333, 0.383], ["N", 0.5, 0.3333, 0.383], ["N", 0.6667, 0.6667, 0.383], ["N", 0.8333, 1.0, 0.383], ["N", 0.6667, 0.1667, 0.383], ["N", 0.8333, 0.5, 0.383], ["N", 0.0, 0.8333, 0.383], ["N", 1.0, 0.3333, 0.383], ["H", 0.3333, 1.0, 0.36], ["H", 0.1667, 0.1667, 0.36], ["H", 0.3333, 0.5, 0.36], ["H", 0.5, 0.8333, 0.36], ["H", 0.6667, 0.6667, 0.36], ["H", 0.6667, 0.1667, 0.36], ["H", 0.8333, 0.5, 0.36], ["H", 0.0, 0.8333, 0.36], ["H", 1.0, 0.3333, 0.36], ["Ga", 0.9947, 0.4941, 0.0002], ["Ga", 0.1669, 0.8343, 0.9988], ["Ga", 0.9976, 0.999, 0.0021], ["Ga", 0.1627, 0.3343, 0.9996], ["Ga", 0.3323, 0.6681, 0.0004], ["Ga", 0.3333, 0.1676, 0.0021], ["Ga", 0.4957, 0.5034, 0.9996], ["Ga", 0.6701, 0.8321, 0.9986], ["Ga", 0.4988, 0.0013, 0.9993], ["Ga", 0.6655, 0.3323, 0.0003], ["Ga", 0.832, 0.6619, 0.9993], ["Ga", 0.8314, 0.1661, 0.0011], ["N", 0.1627, 0.665, 0.0134], ["N", 0.3329, 0.9987, 0.015], ["N", 0.1652, 0.1681, 0.0145], ["N", 0.3298, 0.5011, 0.0147], ["N", 0.5028, 0.8346, 0.0134], ["N", 0.5002, 0.3383, 0.0139], ["N", 0.6671, 0.6656, 0.0137], ["N", 0.8316, 0.9987, 0.015], ["N", 0.6634, 0.1658, 0.0148], ["N", 0.8306, 0.4982, 0.0147], ["N", 0.998, 0.8294, 0.014], ["N", 0.9959, 0.3306, 0.0155], ["Ga", 0.166, 0.6665, 0.0579], ["Ga", 0.3334, 0.9993, 0.0585], ["Ga", 0.1665, 0.1674, 0.0585], ["Ga", 0.3328, 0.5, 0.0584], ["Ga", 0.501, 0.8339, 0.0578], ["Ga", 0.5006, 0.3347, 0.0582], ["Ga", 0.667, 0.6668, 0.0579], ["Ga", 0.8327, 0.9996, 0.0586], ["Ga", 0.6661, 0.1664, 0.0584], ["Ga", 0.8331, 0.4999, 0.0584], ["Ga", 0.9999, 0.8322, 0.0582], ["Ga", 0.9996, 0.3329, 0.0587], ["N", 0.0, 0.5, 0.0728], ["N", 0.1667, 0.8333, 0.0728], ["N", 0.0, 0.0, 0.0728], ["N", 0.1667, 0.3333, 0.0728], ["N", 0.3333, 0.6667, 0.0728], ["N", 0.3333, 0.1667, 0.0728], ["N", 0.5, 0.5, 0.0728], ["N", 0.6667, 0.8333, 0.0728], ["N", 0.5, 0.0, 0.0728], ["N", 0.6667, 0.3333, 0.0728], ["N", 0.8333, 0.6667, 0.0728], ["N", 0.8333, 0.1667, 0.0728], ["Ga", 0.0, 0.5, 0.1168], ["Ga", 0.1667, 0.8333, 0.1168], ["Ga", 0.0, 0.0, 0.1168], ["Ga", 0.1667, 0.3333, 0.1168], ["Ga", 0.3333, 0.6667, 0.1168], ["Ga", 0.3333, 0.1667, 0.1168], ["Ga", 0.5, 0.5, 0.1168], ["Ga", 0.6667, 0.8333, 0.1168], ["Ga", 0.5, 0.0, 0.1168], ["Ga", 0.6667, 0.3333, 0.1168], ["Ga", 0.8333, 0.6667, 0.1168], ["Ga", 0.8333, 0.1667, 0.1168], ["N", 0.1667, 0.6667, 0.1312], ["N", 0.3333, 1.0, 0.1312], ["N", 0.1667, 0.1667, 0.1312], ["N", 0.3333, 0.5, 0.1312], ["N", 0.5, 0.8333, 0.1312], ["N", 0.5, 0.3333, 0.1312], ["N", 0.6667, 0.6667, 0.1312], ["N", 0.8333, 1.0, 0.1312], ["N", 0.6667, 0.1667, 0.1312], ["N", 0.8333, 0.5, 0.1312], ["N", 0.0, 0.8333, 0.1312], ["N", 1.0, 0.3333, 0.1312], ["Ga", 0.1667, 0.6667, 0.1752], ["Ga", 0.3333, 1.0, 0.1752], ["Ga", 0.1667, 0.1667, 0.1752], ["Ga", 0.3333, 0.5, 0.1752], ["Ga", 0.5, 0.8333, 0.1752], ["Ga", 0.5, 0.3333, 0.1752], ["Ga", 0.6667, 0.6667, 0.1752], ["Ga", 0.8333, 1.0, 0.1752], ["Ga", 0.6667, 0.1667, 0.1752], ["Ga", 0.8333, 0.5, 0.1752], ["Ga", 0.0, 0.8333, 0.1752], ["Ga", 1.0, 0.3333, 0.1752], ["N", 0.0, 0.5, 0.1896], ["N", 0.1667, 0.8333, 0.1896], ["N", 0.0, 0.0, 0.1896], ["N", 0.1667, 0.3333, 0.1896], ["N", 0.3333, 0.6667, 0.1896], ["N", 0.3333, 0.1667, 0.1896], ["N", 0.5, 0.5, 0.1896], ["N", 0.6667, 0.8333, 0.1896], ["N", 0.5, 0.0, 0.1896], ["N", 0.6667, 0.3333, 0.1896], ["N", 0.8333, 0.6667, 0.1896], ["N", 0.8333, 0.1667, 0.1896], ["Ga", 0.0, 0.5, 0.2336], ["Ga", 0.1667, 0.8333, 0.2336], ["Ga", 0.0, 0.0, 0.2336], ["Ga", 0.1667, 0.3333, 0.2336], ["Ga", 0.3333, 0.6667, 0.2336], ["Ga", 0.3333, 0.1667, 0.2336], ["Ga", 0.5, 0.5, 0.2336], ["Ga", 0.6667, 0.8333, 0.2336], ["Ga", 0.5, 0.0, 0.2336], ["Ga", 0.6667, 0.3333, 0.2336], ["Ga", 0.8333, 0.6667, 0.2336], ["Ga", 0.8333, 0.1667, 0.2336], ["N", 0.1667, 0.6667, 0.248], ["N", 0.3333, 1.0, 0.248], ["N", 0.1667, 0.1667, 0.248], ["N", 0.3333, 0.5, 0.248], ["N", 0.5, 0.8333, 0.248], ["N", 0.5, 0.3333, 0.248], ["N", 0.6667, 0.6667, 0.248], ["N", 0.8333, 1.0, 0.248], ["N", 0.6667, 0.1667, 0.248], ["N", 0.8333, 0.5, 0.248], ["N", 0.0, 0.8333, 0.248], ["N", 1.0, 0.3333, 0.248], ["H", 0.3333, 1.0, 0.271], ["H", 0.1667, 0.1667, 0.271], ["H", 0.3333, 0.5, 0.271], ["H", 0.5, 0.8333, 0.271], ["H", 0.6667, 0.6667, 0.271], ["H", 0.6667, 0.1667, 0.271], ["H", 0.8333, 0.5, 0.271], ["H", 0.0, 0.8333, 0.271], ["H", 1.0, 0.3333, 0.271], ["Nb", 0.6768, 0.9854, 0.9373], ["Nb", 0.7036, 0.8089, 0.8172], ["O", 0.6773, 0.3838, 0.6724], ["O", 0.524, 0.6167, 0.7314], ["Nb", 0.5725, 0.9541, 0.8727], ["O", 0.5036, 0.5263, 0.675], ["O", 0.3329, 0.3492, 0.7252], ["O", 0.7028, 0.0922, 0.8459], ["Hf", 0.8136, 0.7715, 0.9278], ["Nb", 0.8479, 0.5076, 0.6934], ["Nb", 0.0776, 0.0488, 0.8331], ["O", 0.1174, 0.8907, 0.8496], ["O", 0.1627, 0.3407, 0.671], ["Hf", 0.0255, 0.7193, 0.8823], ["Hf", 0.118, 0.4711, 0.7001], ["N", 0.4845, 0.5929, 0.7971], ["N", 0.4963, 0.2198, 0.7333], ["O", 0.0774, 0.2781, 0.8973], ["Nb", 0.8442, 0.1588, 0.713], ["O", 0.6779, 0.6476, 0.8384], ["O", 0.8418, 0.0007, 0.7268], ["O", 0.6316, 0.6671, 0.9027], ["N", 0.3946, 0.9659, 0.8368], ["O", 0.8647, 0.3228, 0.9055], ["Hf", 0.9585, 0.9787, 0.759], ["O", 0.2972, 0.1145, 0.9093], ["N", 0.7522, 0.0203, 0.8973], ["N", 0.4943, 0.8186, 0.9114], ["O", 0.6735, 0.1245, 0.7334], ["N", 0.6952, 0.8377, 0.955], ["O", 0.9567, 0.4602, 0.9597], ["O", 0.6031, 0.1949, 0.7914], ["Hf", 0.4708, 0.0331, 0.7136], ["O", 0.512, 0.0474, 0.6721], ["O", 0.4763, 0.5419, 0.9594], ["N", 0.7254, 0.491, 0.7863], ["N", 0.0366, 0.7025, 0.776], ["N", 0.4542, 0.4012, 0.8477], ["N", 0.5205, 0.7836, 0.8466], ["Hf", 0.222, 0.7403, 0.7462], ["O", 0.3036, 0.6244, 0.6741], ["Nb", 0.5142, 0.0087, 0.8008], ["Hf", 0.3179, 0.129, 0.7619], ["Hf", 0.8639, 0.476, 0.8192], ["N", 0.3474, 0.2207, 0.6759], ["N", 0.4903, 0.0587, 0.8947], ["O", 0.3369, 0.1639, 0.961], ["Nb", 0.6011, 0.4966, 0.8775], ["N", 0.2527, 0.1496, 0.8548], ["O", 0.8931, 0.6811, 0.6723], ["O", 0.4388, 0.835, 0.723], ["Nb", 0.3186, 0.0226, 0.8705], ["N", 0.3485, 0.9559, 0.7755], ["O", 0.252, 0.9247, 0.7228], ["Hf", 0.0761, 0.8521, 0.695], ["O", 0.3382, 0.7014, 0.9585], ["O", 0.61, 0.3657, 0.9056], ["O", 0.0309, 0.584, 0.9103], ["Hf", 0.8207, 0.4627, 0.9278], ["O", 0.9301, 0.1193, 0.7829], ["Hf", 0.8915, 0.2079, 0.8722], ["Nb", 0.9995, 0.2937, 0.8013], ["O", 0.8634, 0.9268, 0.8385], ["N", 0.0061, 0.8758, 0.907], ["O", 0.1456, 0.3564, 0.96], ["N", 0.5005, 0.0088, 0.9547], ["O", 0.0455, 0.2714, 0.7189], ["N", 0.0546, 0.0181, 0.6751], ["O", 0.825, 0.1502, 0.6725], ["Nb", 0.1431, 0.9866, 0.937], ["O", 0.1496, 0.0931, 0.7352], ["N", 0.0514, 0.2083, 0.8402], ["N", 0.1895, 0.8614, 0.9557], ["N", 0.8915, 0.3642, 0.7824], ["O", 0.1983, 0.8379, 0.6666], ["O", 0.6953, 0.4341, 0.8443], ["Nb", 0.8556, 0.6643, 0.762], ["O", 0.8237, 0.6375, 0.9562], ["O", 0.9301, 0.3556, 0.8398], ["O", 0.9871, 0.4773, 0.668], ["O", 0.8755, 0.3655, 0.7182], ["Hf", 0.2467, 0.3309, 0.8684], ["N", 0.745, 0.5086, 0.7274], ["Nb", 0.4476, 0.6164, 0.9246], ["O", 0.0643, 0.6474, 0.7143], ["Hf", 0.3488, 0.48, 0.7585], ["O", 0.6138, 0.9117, 0.7944], ["N", 0.8095, 0.7932, 0.7826], ["O", 0.6087, 0.8109, 0.6749], ["Hf", 0.0759, 0.4206, 0.9275], ["O", 0.8171, 0.6072, 0.8956], ["Hf", 0.5064, 0.3781, 0.7023], ["Nb", 0.3512, 0.8461, 0.932], ["O", 0.8031, 0.1387, 0.9602], ["O", 0.2567, 0.4986, 0.8478], ["Hf", 0.4905, 0.1866, 0.932], ["O", 0.1819, 0.4016, 0.7871], ["N", 0.2571, 0.5746, 0.7346], ["O", 0.2658, 0.5529, 0.9107], ["O", 0.2369, 0.8406, 0.8945], ["Hf", 0.7163, 0.3241, 0.7545], ["Nb", 0.1758, 0.1923, 0.6943], ["Nb", 0.3741, 0.6444, 0.8231], ["O", 0.2747, 0.7107, 0.7987], ["Hf", 0.1743, 0.8325, 0.8094], ["O", 0.9401, 0.815, 0.7313], ["Nb", 0.4682, 0.6964, 0.7013], ["Nb", 0.5529, 0.4599, 0.8107], ["N", 0.1309, 0.0116, 0.794], ["O", 0.406, 0.3228, 0.7835], ["O", 0.0222, 0.6471, 0.8383], ["O", 0.9963, 0.9802, 0.9604], ["O", 0.6601, 0.3246, 0.9583], ["O", 0.4146, 0.4464, 0.8998]]}, "structure_after_r2scan": {"lattice_angstrom": [[9.567, 5.524, 0.0], [-9.567, 5.524, 0.0], [0.0, 0.0, 44.464]], "sites_fractional": [["Ga", 0.0032, 0.5, 0.6275], ["Ga", 0.1728, 0.8357, 0.6289], ["Ga", 0.0078, 0.0013, 0.6331], ["Ga", 0.1696, 0.3354, 0.6292], ["Ga", 0.3305, 0.664, 0.632], ["Ga", 0.3374, 0.1717, 0.6335], ["Ga", 0.5005, 0.5018, 0.6327], ["Ga", 0.6623, 0.8312, 0.6344], ["Ga", 0.5007, 0.0044, 0.6314], ["Ga", 0.6669, 0.3356, 0.6294], ["Ga", 0.8439, 0.6719, 0.6318], ["Ga", 0.8353, 0.1652, 0.6305], ["N", 0.1699, 0.6661, 0.6154], ["N", 0.3379, 0.0078, 0.6163], ["N", 0.1698, 0.1685, 0.6165], ["N", 0.337, 0.5025, 0.6164], ["N", 0.4983, 0.8337, 0.6182], ["N", 0.5021, 0.3377, 0.6168], ["N", 0.6719, 0.6688, 0.6192], ["N", 0.8335, 0.9949, 0.6188], ["N", 0.671, 0.1703, 0.6167], ["N", 0.8353, 0.5024, 0.6162], ["N", 0.004, 0.8359, 0.6161], ["N", 0.0004, 0.3305, 0.6156], ["Ga", 0.168, 0.667, 0.572], ["Ga", 0.3344, 0.0023, 0.5728], ["Ga", 0.1673, 0.1663, 0.573], ["Ga", 0.3341, 0.5006, 0.5727], ["Ga", 0.4997, 0.8333, 0.5736], ["Ga", 0.4991, 0.3336, 0.573], ["Ga", 0.6674, 0.6671, 0.5739], ["Ga", 0.8335, 0.9983, 0.5738], ["Ga", 0.6672, 0.1671, 0.5727], ["Ga", 0.8332, 0.5008, 0.5723], ["Ga", 0.0002, 0.834, 0.5726], ["Ga", 1.0, 0.3322, 0.572], ["N", 0.0, 0.5, 0.5582], ["N", 0.1667, 0.8333, 0.5582], ["N", 0.0, 0.0, 0.5582], ["N", 0.1667, 0.3333, 0.5582], ["N", 0.3333, 0.6667, 0.5582], ["N", 0.3333, 0.1667, 0.5582], ["N", 0.5, 0.5, 0.5582], ["N", 0.6667, 0.8333, 0.5582], ["N", 0.5, 0.0, 0.5582], ["N", 0.6667, 0.3333, 0.5582], ["N", 0.8333, 0.6667, 0.5582], ["N", 0.8333, 0.1667, 0.5582], ["Ga", 0.0, 0.5, 0.5142], ["Ga", 0.1667, 0.8333, 0.5142], ["Ga", 0.0, 0.0, 0.5142], ["Ga", 0.1667, 0.3333, 0.5142], ["Ga", 0.3333, 0.6667, 0.5142], ["Ga", 0.3333, 0.1667, 0.5142], ["Ga", 0.5, 0.5, 0.5142], ["Ga", 0.6667, 0.8333, 0.5142], ["Ga", 0.5, 0.0, 0.5142], ["Ga", 0.6667, 0.3333, 0.5142], ["Ga", 0.8333, 0.6667, 0.5142], ["Ga", 0.8333, 0.1667, 0.5142], ["N", 0.1667, 0.6667, 0.4998], ["N", 0.3333, 1.0, 0.4998], ["N", 0.1667, 0.1667, 0.4998], ["N", 0.3333, 0.5, 0.4998], ["N", 0.5, 0.8333, 0.4998], ["N", 0.5, 0.3333, 0.4998], ["N", 0.6667, 0.6667, 0.4998], ["N", 0.8333, 1.0, 0.4998], ["N", 0.6667, 0.1667, 0.4998], ["N", 0.8333, 0.5, 0.4998], ["N", 0.0, 0.8333, 0.4998], ["N", 1.0, 0.3333, 0.4998], ["Ga", 0.1667, 0.6667, 0.4558], ["Ga", 0.3333, 1.0, 0.4558], ["Ga", 0.1667, 0.1667, 0.4558], ["Ga", 0.3333, 0.5, 0.4558], ["Ga", 0.5, 0.8333, 0.4558], ["Ga", 0.5, 0.3333, 0.4558], ["Ga", 0.6667, 0.6667, 0.4558], ["Ga", 0.8333, 1.0, 0.4558], ["Ga", 0.6667, 0.1667, 0.4558], ["Ga", 0.8333, 0.5, 0.4558], ["Ga", 0.0, 0.8333, 0.4558], ["Ga", 1.0, 0.3333, 0.4558], ["N", 0.0, 0.5, 0.4414], ["N", 0.1667, 0.8333, 0.4414], ["N", 0.0, 0.0, 0.4414], ["N", 0.1667, 0.3333, 0.4414], ["N", 0.3333, 0.6667, 0.4414], ["N", 0.3333, 0.1667, 0.4414], ["N", 0.5, 0.5, 0.4414], ["N", 0.6667, 0.8333, 0.4414], ["N", 0.5, 0.0, 0.4414], ["N", 0.6667, 0.3333, 0.4414], ["N", 0.8333, 0.6667, 0.4414], ["N", 0.8333, 0.1667, 0.4414], ["Ga", 0.0, 0.5, 0.3974], ["Ga", 0.1667, 0.8333, 0.3974], ["Ga", 0.0, 0.0, 0.3974], ["Ga", 0.1667, 0.3333, 0.3974], ["Ga", 0.3333, 0.6667, 0.3974], ["Ga", 0.3333, 0.1667, 0.3974], ["Ga", 0.5, 0.5, 0.3974], ["Ga", 0.6667, 0.8333, 0.3974], ["Ga", 0.5, 0.0, 0.3974], ["Ga", 0.6667, 0.3333, 0.3974], ["Ga", 0.8333, 0.6667, 0.3974], ["Ga", 0.8333, 0.1667, 0.3974], ["N", 0.1667, 0.6667, 0.383], ["N", 0.3333, 1.0, 0.383], ["N", 0.1667, 0.1667, 0.383], ["N", 0.3333, 0.5, 0.383], ["N", 0.5, 0.8333, 0.383], ["N", 0.5, 0.3333, 0.383], ["N", 0.6667, 0.6667, 0.383], ["N", 0.8333, 1.0, 0.383], ["N", 0.6667, 0.1667, 0.383], ["N", 0.8333, 0.5, 0.383], ["N", 0.0, 0.8333, 0.383], ["N", 1.0, 0.3333, 0.383], ["H", 0.3333, 1.0, 0.36], ["H", 0.1667, 0.1667, 0.36], ["H", 0.3333, 0.5, 0.36], ["H", 0.5, 0.8333, 0.36], ["H", 0.6667, 0.6667, 0.36], ["H", 0.6667, 0.1667, 0.36], ["H", 0.8333, 0.5, 0.36], ["H", 0.0, 0.8333, 0.36], ["H", 1.0, 0.3333, 0.36], ["Ga", 0.9928, 0.4919, 0.9999], ["Ga", 0.1674, 0.8337, 0.9984], ["Ga", 0.9998, 0.0004, 0.0023], ["Ga", 0.1626, 0.3335, 0.9996], ["Ga", 0.3322, 0.6668, 0.9999], ["Ga", 0.3324, 0.1664, 0.0018], ["Ga", 0.495, 0.5022, 0.9991], ["Ga", 0.6702, 0.8315, 0.9983], ["Ga", 0.4982, 0.9994, 0.999], ["Ga", 0.664, 0.3304, 0.0001], ["Ga", 0.8304, 0.6603, 0.9992], ["Ga", 0.8319, 0.1653, 0.0006], ["N", 0.1622, 0.6635, 0.0129], ["N", 0.3328, 0.9979, 0.015], ["N", 0.1665, 0.1689, 0.0149], ["N", 0.3299, 0.5005, 0.0145], ["N", 0.5024, 0.8333, 0.0134], ["N", 0.4996, 0.3372, 0.0138], ["N", 0.6663, 0.6648, 0.0135], ["N", 0.8323, 0.9982, 0.0148], ["N", 0.6638, 0.1646, 0.0145], ["N", 0.8295, 0.4968, 0.0146], ["N", 0.9978, 0.8288, 0.0136], ["N", 0.9956, 0.3296, 0.0154], ["Ga", 0.166, 0.6663, 0.0576], ["Ga", 0.3335, 0.9992, 0.0584], ["Ga", 0.1668, 0.1678, 0.0586], ["Ga", 0.3328, 0.5, 0.0582], ["Ga", 0.5009, 0.8338, 0.0577], ["Ga", 0.5004, 0.3347, 0.058], ["Ga", 0.6668, 0.6667, 0.0578], ["Ga", 0.8327, 0.9997, 0.0584], ["Ga", 0.6661, 0.1662, 0.0582], ["Ga", 0.8329, 0.4997, 0.0583], ["Ga", 0.9998, 0.832, 0.0579], ["Ga", 0.9995, 0.3327, 0.0586], ["N", 0.0, 0.5, 0.0728], ["N", 0.1667, 0.8333, 0.0728], ["N", 0.0, 0.0, 0.0728], ["N", 0.1667, 0.3333, 0.0728], ["N", 0.3333, 0.6667, 0.0728], ["N", 0.3333, 0.1667, 0.0728], ["N", 0.5, 0.5, 0.0728], ["N", 0.6667, 0.8333, 0.0728], ["N", 0.5, 0.0, 0.0728], ["N", 0.6667, 0.3333, 0.0728], ["N", 0.8333, 0.6667, 0.0728], ["N", 0.8333, 0.1667, 0.0728], ["Ga", 0.0, 0.5, 0.1168], ["Ga", 0.1667, 0.8333, 0.1168], ["Ga", 0.0, 0.0, 0.1168], ["Ga", 0.1667, 0.3333, 0.1168], ["Ga", 0.3333, 0.6667, 0.1168], ["Ga", 0.3333, 0.1667, 0.1168], ["Ga", 0.5, 0.5, 0.1168], ["Ga", 0.6667, 0.8333, 0.1168], ["Ga", 0.5, 0.0, 0.1168], ["Ga", 0.6667, 0.3333, 0.1168], ["Ga", 0.8333, 0.6667, 0.1168], ["Ga", 0.8333, 0.1667, 0.1168], ["N", 0.1667, 0.6667, 0.1312], ["N", 0.3333, 1.0, 0.1312], ["N", 0.1667, 0.1667, 0.1312], ["N", 0.3333, 0.5, 0.1312], ["N", 0.5, 0.8333, 0.1312], ["N", 0.5, 0.3333, 0.1312], ["N", 0.6667, 0.6667, 0.1312], ["N", 0.8333, 1.0, 0.1312], ["N", 0.6667, 0.1667, 0.1312], ["N", 0.8333, 0.5, 0.1312], ["N", 0.0, 0.8333, 0.1312], ["N", 1.0, 0.3333, 0.1312], ["Ga", 0.1667, 0.6667, 0.1752], ["Ga", 0.3333, 1.0, 0.1752], ["Ga", 0.1667, 0.1667, 0.1752], ["Ga", 0.3333, 0.5, 0.1752], ["Ga", 0.5, 0.8333, 0.1752], ["Ga", 0.5, 0.3333, 0.1752], ["Ga", 0.6667, 0.6667, 0.1752], ["Ga", 0.8333, 1.0, 0.1752], ["Ga", 0.6667, 0.1667, 0.1752], ["Ga", 0.8333, 0.5, 0.1752], ["Ga", 0.0, 0.8333, 0.1752], ["Ga", 1.0, 0.3333, 0.1752], ["N", 0.0, 0.5, 0.1896], ["N", 0.1667, 0.8333, 0.1896], ["N", 0.0, 0.0, 0.1896], ["N", 0.1667, 0.3333, 0.1896], ["N", 0.3333, 0.6667, 0.1896], ["N", 0.3333, 0.1667, 0.1896], ["N", 0.5, 0.5, 0.1896], ["N", 0.6667, 0.8333, 0.1896], ["N", 0.5, 0.0, 0.1896], ["N", 0.6667, 0.3333, 0.1896], ["N", 0.8333, 0.6667, 0.1896], ["N", 0.8333, 0.1667, 0.1896], ["Ga", 0.0, 0.5, 0.2336], ["Ga", 0.1667, 0.8333, 0.2336], ["Ga", 0.0, 0.0, 0.2336], ["Ga", 0.1667, 0.3333, 0.2336], ["Ga", 0.3333, 0.6667, 0.2336], ["Ga", 0.3333, 0.1667, 0.2336], ["Ga", 0.5, 0.5, 0.2336], ["Ga", 0.6667, 0.8333, 0.2336], ["Ga", 0.5, 0.0, 0.2336], ["Ga", 0.6667, 0.3333, 0.2336], ["Ga", 0.8333, 0.6667, 0.2336], ["Ga", 0.8333, 0.1667, 0.2336], ["N", 0.1667, 0.6667, 0.248], ["N", 0.3333, 1.0, 0.248], ["N", 0.1667, 0.1667, 0.248], ["N", 0.3333, 0.5, 0.248], ["N", 0.5, 0.8333, 0.248], ["N", 0.5, 0.3333, 0.248], ["N", 0.6667, 0.6667, 0.248], ["N", 0.8333, 1.0, 0.248], ["N", 0.6667, 0.1667, 0.248], ["N", 0.8333, 0.5, 0.248], ["N", 0.0, 0.8333, 0.248], ["N", 1.0, 0.3333, 0.248], ["H", 0.3333, 1.0, 0.271], ["H", 0.1667, 0.1667, 0.271], ["H", 0.3333, 0.5, 0.271], ["H", 0.5, 0.8333, 0.271], ["H", 0.6667, 0.6667, 0.271], ["H", 0.6667, 0.1667, 0.271], ["H", 0.8333, 0.5, 0.271], ["H", 0.0, 0.8333, 0.271], ["H", 1.0, 0.3333, 0.271], ["Nb", 0.6747, 0.9843, 0.9375], ["Nb", 0.6812, 0.7893, 0.8145], ["O", 0.6731, 0.3762, 0.6718], ["O", 0.5214, 0.5577, 0.7295], ["Nb", 0.5481, 0.9361, 0.873], ["O", 0.4928, 0.5127, 0.6746], ["O", 0.3183, 0.3014, 0.728], ["O", 0.6778, 0.0734, 0.8448], ["Hf", 0.7961, 0.7552, 0.9268], ["Nb", 0.8423, 0.4947, 0.6925], ["Nb", 0.055, 0.0287, 0.8299], ["O", 0.0903, 0.8711, 0.8483], ["O", 0.1585, 0.3325, 0.6711], ["Hf", 0.0128, 0.7021, 0.8823], ["Hf", 0.1167, 0.4667, 0.7023], ["N", 0.4721, 0.5744, 0.7964], ["N", 0.4993, 0.2032, 0.7328], ["O", 0.0594, 0.2608, 0.8969], ["Nb", 0.853, 0.1501, 0.7126], ["O", 0.6444, 0.6274, 0.8398], ["O", 0.8492, 0.99, 0.7253], ["O", 0.6152, 0.6529, 0.9023], ["N", 0.379, 0.9586, 0.8382], ["O", 0.8477, 0.3083, 0.9052], ["Hf", 0.9532, 0.9532, 0.7582], ["O", 0.2861, 0.1133, 0.9079], ["N", 0.7326, 0.0072, 0.8963], ["N", 0.4775, 0.799, 0.9092], ["O", 0.6822, 0.1124, 0.7327], ["N", 0.6954, 0.8375, 0.9547], ["O", 0.9448, 0.4472, 0.9601], ["O", 0.5987, 0.1706, 0.7906], ["Hf", 0.4831, 0.0203, 0.7128], ["O", 0.5174, 0.0408, 0.6713], ["O", 0.4754, 0.5339, 0.9586], ["N", 0.6998, 0.456, 0.7857], ["N", 0.9811, 0.6626, 0.7851], ["N", 0.4449, 0.3606, 0.8489], ["N", 0.485, 0.7753, 0.8416], ["Hf", 0.2628, 0.7354, 0.746], ["O", 0.308, 0.6176, 0.674], ["Nb", 0.5122, 0.9916, 0.8037], ["Hf", 0.3131, 0.1034, 0.7603], ["Hf", 0.8679, 0.4747, 0.8169], ["N", 0.3484, 0.2175, 0.6755], ["N", 0.464, 0.0326, 0.8966], ["O", 0.3342, 0.1563, 0.9609], ["Nb", 0.5901, 0.4833, 0.8777], ["N", 0.2253, 0.1267, 0.8524], ["O", 0.8948, 0.6743, 0.6739], ["O", 0.4517, 0.8214, 0.7228], ["Nb", 0.2947, 0.0047, 0.8698], ["N", 0.346, 0.9347, 0.7777], ["O", 0.2708, 0.9191, 0.7244], ["Hf", 0.0854, 0.8583, 0.6991], ["O", 0.3394, 0.6944, 0.9579], ["O", 0.6017, 0.3523, 0.905], ["O", 0.0175, 0.5681, 0.9106], ["Hf", 0.8096, 0.4509, 0.9279], ["O", 0.9453, 0.1049, 0.783], ["Hf", 0.8741, 0.1944, 0.8715], ["Nb", 0.9944, 0.2776, 0.8015], ["O", 0.8416, 0.9033, 0.8364], ["N", 0.9919, 0.8628, 0.9076], ["O", 0.1427, 0.3521, 0.96], ["N", 0.5006, 0.0024, 0.9546], ["O", 0.0512, 0.2663, 0.7208], ["N", 0.0523, 0.0079, 0.6751], ["O", 0.8326, 0.1459, 0.6721], ["Nb", 0.1357, 0.9777, 0.9357], ["O", 0.1381, 0.0489, 0.7311], ["N", 0.029, 0.1869, 0.8404], ["N", 0.1899, 0.8553, 0.9551], ["N", 0.8867, 0.3463, 0.7819], ["O", 0.1929, 0.8323, 0.6685], ["O", 0.7007, 0.4405, 0.8436], ["Nb", 0.8225, 0.6345, 0.7636], ["O", 0.8152, 0.631, 0.9565], ["O", 0.9174, 0.3407, 0.8385], ["O", 0.9944, 0.4815, 0.6686], ["O", 0.8796, 0.357, 0.7168], ["Hf", 0.2321, 0.307, 0.8693], ["N", 0.7395, 0.4865, 0.7271], ["Nb", 0.4297, 0.6013, 0.9244], ["O", 0.0922, 0.6371, 0.7192], ["Hf", 0.3442, 0.4463, 0.7598], ["O", 0.6161, 0.9024, 0.792], ["N", 0.7812, 0.7744, 0.78], ["O", 0.6054, 0.7932, 0.6753], ["Hf", 0.0599, 0.4024, 0.9276], ["O", 0.8045, 0.5958, 0.8961], ["Hf", 0.5088, 0.3715, 0.7058], ["Nb", 0.3463, 0.841, 0.9314], ["O", 0.8078, 0.1373, 0.9593], ["O", 0.2489, 0.4748, 0.8478], ["Hf", 0.4812, 0.1772, 0.9321], ["O", 0.1797, 0.3949, 0.7879], ["N", 0.2833, 0.5598, 0.7324], ["O", 0.2482, 0.5359, 0.9107], ["O", 0.2188, 0.8278, 0.895], ["Hf", 0.7135, 0.3037, 0.7542], ["Nb", 0.1774, 0.1857, 0.6933], ["Nb", 0.3482, 0.6155, 0.8203], ["O", 0.2484, 0.68, 0.7943], ["Hf", 0.1551, 0.8099, 0.8092], ["O", 0.9358, 0.7828, 0.7329], ["Nb", 0.467, 0.6595, 0.7004], ["Nb", 0.5449, 0.4406, 0.813], ["N", 0.1204, 0.9834, 0.7916], ["O", 0.3948, 0.2983, 0.7844], ["O", 0.0337, 0.6288, 0.8411], ["O", 0.0148, 0.9993, 0.9609], ["O", 0.6507, 0.3159, 0.9583], ["O", 0.4013, 0.4344, 0.8985]]}, "definitions": "The barrier for holes is the channel's valence edge less the insulator's, and that for electrons is the insulator's conduction edge less the channel's. By our own rule, the glass's valence edge passes over one filled level for every 20 anions, which in oxides usually puts it 0.2 to 0.7 eV under the highest, and with nitrogen can put it further. Its conduction edge passes over up to as many empty levels that are spread over fewer than ten atoms.", "run_times": ["r²SCAN and HSE06 on the channel's crystal (4 atoms): 11 s on 16 vCPUs (Intel Xeon).", "melt, quench and vibrations of the glass with PET-MAD, 6 runs (101 atoms): 1,695 to 5,231 s each on 4 vCPUs (AMD EPYC).", "r²SCAN relaxation of the glass in the DFT code, 6 runs (101 atoms): 303 to 1,516 s each on 16 vCPUs (Intel Xeon).", "levels of the glass in the DFT code, once with HSE06 and twice with dielectric-dependent PBE0, 6 runs (101 atoms): 376 to 918 s each on 16 vCPUs (Intel Xeon).", "melt and quench of the insulator on the channel with PET-MAD, 10 runs (282 atoms): 659 to 2,137 s each on 16 vCPUs (AMD EPYC, Intel Xeon).", "r²SCAN relaxation of the stack in the DFT code, 10 runs (372 atoms): 440 to 1,296 s each on 16 vCPUs (Intel Xeon)."]}